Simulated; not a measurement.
{"formula": "SrCaMn2O6", "space_group": "I-42m", "property": "effective masses", "method": {"name": "r²SCAN+U without spin–orbit coupling or phonons, as the bare bands' conductivity masses, averaged over each edge's carriers at 300 K", "program": "The DFT code and BoltzTraP2 26.3.1", "known_error": "We have no test on magnets, whose masses depend strongly on the functional and the U."}, "notes": ["A carrier's mass is the harmonic mean over directions.", "The distance to the next band is the least at one k-point, among the states within 0.1 eV of the edge.", "The moments are held in their order, which a real crystal may have lost at 300 K. Another order, even of nearly the same energy, can halve or double a heavy mass.", "These masses can depend strongly on the U, and with the same U two codes differed by a quarter in one of our tests. Real carriers in such a crystal may hop as small polarons, which are left out.", "Coordinates of k are in the reciprocal axes of the conventional cell.", "The remaining notes are on the crystal's structure and ground state.", "In our tests on oxides, the gap in r²SCAN with a U missed measured ones by 0.5 eV on average, and was about as often too wide as too narrow.", "r²SCAN+U can choose the wrong magnetic order, or give one to a crystal that really has none."], "caution": "Some of these results are doubtful; see the notes after them.", "values": {"electron_mass_mₑ": 0.46, "electron_masses_by_direction_mₑ": {"in the ab plane": 0.39, "along c": 0.73}, "electron_density_of_states_mass_mₑ": 2.5, "effective_density_of_conduction_states_at_300_K_per_cm3": 1e+20, "conduction_bottom_at": "near k = (0, 0, 0.12)", "distance_to_the_next_conduction_band_of_its_spin_eV": 0.03, "hole_mass_mₑ": 1.8, "hole_masses_by_direction_mₑ": {"in the ab plane": 2.9, "along c": 1.0}, "hole_density_of_states_mass_mₑ": 5.5, "effective_density_of_valence_states_at_300_K_per_cm3": 3.3e+20, "valence_top_at": "Γ", "distance_to_the_next_valence_band_of_its_spin_eV": 0.0}, "structure": {"cell": {"a": 5.289, "c": 7.616}, "sites": [["Sr", "2a", 0, 0, 0], ["Ca", "2b", 0, 0, 0.5], ["Mn", "4d", 0, 0.5, 0.25], ["O", "4c", 0, 0.5, 0], ["O", "8i", 0.2106, 0.2106, 0.2585]], "relaxed_in": "r²SCAN+U (U = 1.7 eV on Mn)", "starting_structure": "a calculated one from the Materials Project"}, "ground_state": {"method": "r²SCAN+U", "program": "dft", "energy_above_hull_meV_per_atom": 44, "magnetic_order": "antiferromagnetic"}, "notes_on_the_results": {"notes": ["The conduction band comes within 0.02 eV of its bottom at Γ too.", "Two bands of one spin meet at the valence top.", "The gap of these bands, 1.08 eV, is well under HSE06's, 2.13, but HSE06 can overstate the gaps of such compounds, so either may be the nearer.", "The remaining notes are on the crystal's structure and ground state.", "In rougher runs, whose k-points may differ, another magnetic order has nearly the lowest one's energy, and a gap in r²SCAN+U that is about 0.3 eV narrower."]}, "run_times": {"this_property": ["r²SCAN+U single point with band energies, 5 runs (10 atoms, 7×7×7 k-mesh, spin-polarised): from 14 s (bands at 78 k-points) to 28 s (bands at 320 k-points) on 16 vCPUs (AMD EPYC), summing to 1.9 min.", "r²SCAN+U single point with band energies, 2 runs (10 atoms, 7×7×7 k-mesh, spin-polarised): 22 s (bands at 1 k-point) and 23 s (bands at 9 k-points) on 4 vCPUs (AMD EPYC).", "BoltzTraP2, band interpolation and Boltzmann transport (10 atoms, 14 bands, 592 irreducible k-points): 52 s on 4 vCPUs (Intel Xeon).", "Together these used 38 vCPU-minutes."]}}